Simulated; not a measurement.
{"formula": "Th2Co2Au", "space_group": "Cmmm", "property": "Bader charges", "method": {"name": "r²SCAN, with Bader's analysis of the density", "program": "our DFT code", "known_error": "In our tests on over 100 crystals, our DFT code's and VASP's mean charges of an element differed by 0.01 e in the median, and by about 0.3 e at most, in perchlorates, where our DFT code's match a calculation with all the electrons."}, "notes": ["A Bader charge is not an oxidation state: in a salt it's usually smaller, and in an alloy it also counts how the atoms share the space.", "Our own script averages the atoms' charges, and gives any maximum of the density on a bond between two like atoms of a non-metal or metalloid to those atoms.", "Electrons between the atoms, as in an electride, count as an atom's unless the density has a maximum there.", "The values leave out spin–orbit coupling.", "The remaining notes are on the crystal's structure and ground state.", "r²SCAN puts the magnetic metals Cr, Fe and Co too low in energy beside many of their compounds, so one that has been made can seem unstable, most of all where that element is among its competing phases."], "caution": "The crystal's structure or ground state is in some doubt; see the notes after the results.", "structure": {"cell": {"a": 3.829, "b": 14.278, "c": 3.682}, "sites": [["Th", "4i", 0, 0.1399, 0], ["Co", "4j", 0, 0.3148, 0.5], ["Au", "2c", 0.5, 0, 0.5]], "relaxed_in": "r²SCAN", "starting_structure": "a guess, made by putting other elements into another crystal's structure, and relaxing or resizing it with learned potentials"}, "values": {"mean_charges_e": {"Th": 1.43, "Co": -0.85, "Au": -1.17}, "mean_basin_volumes_Å3": {"Th": 22.0, "Co": 15.1, "Au": 26.5}}, "ground_state": {"method": "r²SCAN", "program": "our DFT code", "energy_above_hull_meV_per_atom": 16, "magnetic_order": "none"}, "notes_on_the_results": {"notes": ["The remaining notes are on the crystal's structure and ground state.", "Learned potentials relaxed some other structures of this formula and put them higher, and DFT didn't calculate them, so one may still be lower."]}, "run_times": {"this_property": ["Our DFT code, r²SCAN single point with Bader charges (5 atoms, 896 k-points): 16 s on 4 vCPUs (AMD EPYC)."]}}